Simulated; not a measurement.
{"formula": "KRhUSe3", "space_group": "Cmcm", "property": "band gap", "method": {"name": "HSE06, without phonons or spin–orbit coupling", "program": "dft", "known_error": "In our tests HSE06 left no gap in two magnets that are measured to have one of about 1 eV or more."}, "notes": ["The calculation keeps the crystal's symmetry, so it could miss a gap that needs orbitals or charges to order, or atoms to pair.", "Spin–orbit coupling, which is left out, can open a gap in a partly filled 4d or 5d shell.", "The remaining notes are on the crystal's structure and ground state.", "A partly filled 5f shell has several states in r²SCAN, and a calculation can end in one that is up to 0.1 eV per atom above the lowest, with another gap and another ranking of the magnetic orders.", "The ground state's moments on uranium are the spins alone, without the orbital moments that spin–orbit coupling brings. The real moments on uranium, and their order, may be quite different, or they may vanish.", "r²SCAN puts the filled 5f levels of uranium too high and the empty ones too low, which can close a gap.", "r²SCAN+rVV10 can give a metal moments that are too large, or that the real one lacks, and can choose the wrong order."], "caution": "The crystal's structure or ground state is in some doubt; see the notes after the results.", "values": {"band_gap_eV": 0.0}, "structure": {"cell": {"a": 3.805, "b": 15.138, "c": 10.378}, "sites": [["K", "4c", 0, 0.2517, 0.25], ["Rh", "4c", 0, 0.5283, 0.25], ["U", "4a", 0, 0, 0], ["Se", "4c", 0, 0.9275, 0.25], ["Se", "8f", 0, 0.3676, 0.5593]], "relaxed_in": "r²SCAN+rVV10", "starting_structure": "a calculated one from the Open Quantum Materials Database"}, "ground_state": {"method": "r²SCAN+rVV10", "program": "dft", "energy_above_hull_meV_per_atom": 56, "band_gap_eV": 0.0, "band_gap_with_spin_orbit_eV": 0.0, "magnetic_order": "antiferromagnetic", "kind_of_order_is_decided_in_this_method": false}, "notes_on_the_results": {"notes": ["The remaining notes are on the crystal's structure and ground state.", "The magnetic order is undecided, since the lowest states are too close to rank with confidence."]}, "run_times": {"this_property": ["HSE06 single point with band energies, 2 runs (24 atoms, 24 k-points, bands at 10 k-points, spin-polarised): 25 min to 1.7 h each on 32 vCPUs (Intel Xeon).", "PBEsol+U single point, 3 runs (24 atoms, 6 k-points, spin-polarised): 54 to 89 s each on 4 vCPUs (Intel Xeon), summing to 3.5 min.", "PBEsol+U search for the lowest filling of the orbitals (24 atoms, 6 k-points, spin-polarised, light settings): 21 min on 4 vCPUs (Intel Xeon).", "Together these used 69 vCPU-hours."]}}